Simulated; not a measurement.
{"formula": "SrFeO3", "space_group": "Pm-3m", "property": "magnetic ground state among collinear orders", "method": {"name": "r²SCAN", "program": "dft", "known_error": "On oxides and halides that come out as metals without a U in our tests, it told rightly whether a magnet has a net moment or is an antiferromagnet in 25 of 44, and gave moments to 32 of 38 that have no magnetic order. Its competing phases and elements may have used any of our builds. Put on one zero, their energies agreed within 0.13 meV per atom in nine of ten, but about one magnetic run in fifty ended in another state."}, "notes": ["The moments are spins alone, and a site's is that within a sphere whose radius is about 0.4 of its atom's shortest bond.", "The polarisation is averaged over about 0.1 eV.", "Moments that are too large can reverse the polarisation's sign, as they do in iron.", "In our tests r²SCAN made most magnetic metals' net moments too large, a few by over half. A weak moment can be several times too large, and even a large one may not be real.", "Without a U, r²SCAN can turn an insulating oxide or halide with moments into a metal."], "caution": "Some of these results are doubtful; see the notes after them.", "structure": {"cell": {"a": 3.829}, "sites": [["Sr", "1a", 0, 0, 0], ["Fe", "1b", 0.5, 0.5, 0.5], ["O", "3c", 0, 0.5, 0.5]], "relaxed_in": "r²SCAN", "starting_structure": "a calculated one from the Materials Project"}, "values": {"magnetic_order": "ferromagnetic", "kind_of_order_is_decided_in_this_method": true, "net_moment_μB_per_formula_unit": 3.95, "magnetisation_T": 0.82, "site_moments_μB": {"Fe": 3.21, "O": 0.14}, "spin_polarisation_at_fermi_level_percent": 13, "list_of_orders": [{"order": "parallel spins", "energy_meV_per_magnetic_atom": 0}, {"order": "spins opposed in 1/6 of the Fe–Fe pairs at 3.83 Å", "energy_meV_per_magnetic_atom": 11.9}, {"order": "spins opposed in 1/3 of the Fe–Fe pairs at 3.83 Å", "energy_meV_per_magnetic_atom": 78}, {"order": "spins opposed in 2/3 of the Fe–Fe pairs at 3.83 Å", "energy_meV_per_magnetic_atom": 158}, {"order": "spins opposed in all of the Fe–Fe pairs at 3.83 Å", "energy_meV_per_magnetic_atom": 302}]}, "measured": ["The measured magnetic order is antiferromagnetic, helical, k = (0.129, 0.129, 0.129), at 2 K, by neutron diffraction, on a single crystal (Reehuis et al., arXiv:1207.0921, 2012).", "The measured ordered moment of its Fe atoms is 2.96 μB, at 2 K, by neutron diffraction, on a single crystal (Reehuis et al., arXiv:1207.0921, 2012).", "A real order can be non-collinear, or repeat over a longer distance than any of the few arrangements that are calculated.", "An ordered moment that is measured by neutrons includes the orbital part, and in an antiferromagnet is lowered by zero-point fluctuations of the spins, while a calculated one is the spin within a sphere.", "Measured: ordered moment 0.3 μB (for O, approximate value, neutron diffraction).", "Measured: ordered moment 2.7 μB (cubic perovskite, for Fe, spiral order, near-stoichiometric oxygen).", "Measured: saturation moment per atom 0.7 μB (in a saturating field, 4 K, pulsed-field magnetization along [111])."], "ground_state": {"method": "r²SCAN", "program": "dft", "energy_above_hull_meV_per_atom": 0}, "notes_on_the_results": {"notes": ["By their coarse meshes of k-points, the list's energies can be several meV off.", "Learned potentials relaxed some other structures of this formula and put them higher, and DFT didn't calculate them, so one may still be lower.", "The pairs that O bridges at over 140° are Fe–O–Fe at 3.83 Å (180°).", "This is the lowest state found from six collinear starts. The list's distances and energies, per Fe, are from rougher runs with fewer k-points, on the structure relaxed from parallel spins. With the two compared states relaxed and with the full k-points, the best other state lies 7.3 meV per Fe higher. The best other state turns over less often than the simplest orders do, as with two layers up and two down, or unevenly, as with one spin in four. Against parallel spins, the lowest of the simplest lies at +61 meV per Fe with the full k-points. The list leaves out the state without moments, which lies at +1781.", "It isn't a half-metal: the minority spin has a gap of 0.38 eV, but the Fermi level lies 0.14 eV above it."]}}